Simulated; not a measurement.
{"formula": "Pd4Pt3", "space_group": "C2/m", "property": "Bader charges", "method": {"name": "r²SCAN, with Bader's analysis of the density", "program": "our DFT code", "known_error": "In our tests on over 100 crystals, our DFT code's and VASP's mean charges of an element differed by 0.01 e in the median, and by about 0.3 e at most, in perchlorates, where our DFT code's match a calculation with all the electrons."}, "notes": ["A Bader charge is not an oxidation state: in a salt it's usually smaller, and in an alloy it also counts how the atoms share the space.", "Our own script averages the atoms' charges, and gives any maximum of the density on a bond between two like atoms of a non-metal or metalloid to those atoms.", "Electrons between the atoms, as in an electride, count as an atom's unless the density has a maximum there.", "The values leave out spin–orbit coupling."], "structure": {"cell": {"a": 13.246, "b": 2.702, "c": 6.748, "beta": 116.73}, "sites": [["Pd", "4i", 0.0763, 0, 0.7042], ["Pd", "4i", 0.3621, 0, 0.595], ["Pt", "2a", 0, 0, 0], ["Pt", "4i", 0.221, 0, 0.1478]], "relaxed_in": "r²SCAN", "starting_structure": "a calculated one from the Alexandria database"}, "values": {"mean_charges_e": {"Pd": 0.07, "Pt": -0.09}, "mean_basin_volumes_Å3": {"Pd": 14.7, "Pt": 16.3}}, "ground_state": {"method": "r²SCAN", "program": "our DFT code", "energy_above_hull_meV_per_atom": 78, "magnetic_order": "none"}, "run_times": {"this_property": ["Our DFT code, r²SCAN single point with Bader charges (7 atoms, 864 k-points): 10 s on 16 vCPUs (AMD EPYC)."]}}